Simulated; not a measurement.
{"formula": "Ti6MoCo", "space_group": "I4/mmm", "property": "magnetic moments under pressure", "method": {"name": "r²SCAN, from cells of slightly less and more volume with the shape and atoms relaxed, at 0 K", "program": "dft", "known_error": "In our tests of r²SCAN on three strongly magnetic metals, the net moment's fall with pressure was within 12% of the measured one in two of them, but three times too small in YFe₂, and in 29 crystals whose d ln m/d ln V was 1 or more, another meta-GGA found no magnetic order in half, and typically differed by a factor of two in the rest."}, "notes": ["The remaining notes are on the crystal's structure and ground state.", "r²SCAN puts the magnetic metals Cr, Fe and Co too low in energy beside many of their compounds, so one that has been made can seem unstable, most of all where that element is among its competing phases.", "r²SCAN can give a metal moments that are too large, or that the real one lacks, and can choose the wrong order."], "structure": {"cell": {"a": 4.364, "c": 13.447}, "sites": [["Ti", "4e", 0, 0, 0.2503], ["Ti", "8g", 0, 0.5, 0.1105], ["Mo", "2a", 0, 0, 0], ["Co", "2b", 0, 0, 0.5]], "relaxed_in": "r²SCAN", "starting_structure": "a calculated one from the Alexandria database"}, "values": {"log_moment_slope_with_log_volume": 3.22, "hydrostatic_bulk_modulus_GPa": 117}, "ground_state": {"method": "r²SCAN", "program": "dft", "energy_above_hull_meV_per_atom": 64, "magnetic_order": "antiferromagnetic"}, "notes_on_the_results": {"notes": ["With 2% less and more volume (steps of 0.02 in ln V), and the shape and atoms relaxed, in the same magnetic order, the pressure changes by +2.38 and −2.30 GPa, which is a bulk modulus of 117 GPa. Each 1% of volume changes a by 0.25% and c by 0.50%.", "The integral of the spin density's size, which is 0.54 μB per atom, changes by −7.38% when squeezed and by +5.50% when stretched, so d ln m/d ln V is 3.22."]}, "run_times": {"this_property": ["r²SCAN relaxation in a fixed cell, 5 runs (16 atoms, 384 k-points, spin-polarised): from 16 s (1 step) to 35 s (3 steps) on 16 vCPUs (AMD EPYC), summing to 2.2 min."]}}